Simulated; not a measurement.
{"material": "CaPb₃ on ZnO(0001)", "family": "contacts to zinc oxide and gallium oxide", "design": {"semiconductor": "ZnO", "face": "(0001)", "contact": "CaPb3"}, "name": "CaPb₃ on ZnO(0001)", "semiconductor": "ZnO", "semiconductor_face": "(0001)", "contact": "CaPb3", "contact_structure": "relaxed from COD 5910096", "contact_space_group": "Pm-3m", "spin": "none, so any magnetic order is left out", "terminating_element": null, "segregated_element": null, "method": "Periodic cells of alternating semiconductor and contact, each with two interfaces and its own orientation of the contact, which takes the strain. The learned potential PET-MAD chose each cell's endings and arrangement. Our DFT code then relaxed all but the semiconductor's middle in r²SCAN (PAW, 480 eV). A barrier joins r²SCAN's Fermi level to the bulk's HSE06 band edges through the electrostatic potential in that middle, with spin–orbit coupling in the valence edge. It is the named face's, and the interface energy is the mean of that face's and the opposite one's. The interface energy is against the bulk semiconductor and the strained contact, whose strain energy is the learned potential's, at the chemical potentials given, which are in the middle of any range that is left free, and against the pure element for any added atoms. That with no reservoir has each cell at the potentials that favour it least, of those that the two crystals allow. A relaxation has settled once its forces are under 0.12 eV/Å and the next step promises under 0.03 eV, or once they are under 0.35 eV/Å and two steps have gained under 0.03 eV.", "check_against_measurements": {"summary": "This method failed its comparison with measurements on such contacts. Against published electron barriers of 28 contacts on ZnO and β-Ga₂O₃, it was 0.57 eV off (root mean square), and 0.28 eV too low on average. The difference between two contacts was 0.75 eV off, which is worse than the 0.25 eV of predicting none, as it makes barriers vary with the metal far more than measured ones do. Compounds and interface energies are unchecked. That comparison came before the search was made to favour stoichiometric faces, and a rerun of most of its cases was still worse than predicting none. The calculated gaps of ZnO and β-Ga₂O₃ are only 2.50 and 4.19 eV, against a measured 3.35 (as quoted in Allen's thesis, University of Canterbury, 2008) and 4.88 (as quoted by Mock et al., Physical Review B 96, 245205, 2017), so hole barriers are probably too low. So these values are this method's, and aren't known to be a real contact's.", "properties": {}}, "notes": ["on this polar face the barrier is rough, as the potential's slope in the semiconductor's middle is followed in a straight line to the face", "every interface is clean and at 0 K; the search lets the outer 3 to 4 Å of each crystal mix, which for a reactive metal can take up most or all of the contact, as that may be only 11 Å thick", "the search is short and can miss the lowest arrangement, and the barriers have no image lowering or band bending", "the k-mesh is shifted to leave out the zone's centre, so states at a band's very edge aren't sampled; a negative barrier means that the Fermi level lies in the band, and its size is rough", "VASP supplied the band edges' small steps from the k-mesh to the true extrema, and the spin–orbit shift", "in choosing the cells, any more or less O than a stoichiometric face has was priced at whichever end of the semiconductor's range of chemical potentials favours it least", "the search could add or remove outer atoms, so the element that meets the contact needn't be the one that usually ends this face"], "caution": "Some of these results are doubtful; see the notes after them.", "electron_barrier_eV": -0.22, "hole_barrier_eV": 2.72, "hse06_band_gap_eV": 2.5, "interface_energy_J_per_m2": -1.18, "interface_energy_with_no_reservoir_J_per_m2": 0.01, "values_are": "means over the cells", "cells_without_a_result": 0, "barrier_standard_error_eV": 0.27, "barrier_standard_error_is": "from the 0.27 eV by which such a contact's cells usually scatter", "chemical_potentials_against_the_elements_eV": {"Zn": -1.64, "O": -1.64, "Ca": -0.8, "Pb": -0.27}, "cells": [{"contact_face": "(111)", "contact_strains_percent": [-6.8, -6.8], "area_angstrom2": 36.3, "formula": "Ca7O36Pb13Zn34", "electron_barrier_eV": -0.22, "hole_barrier_eV": 2.72, "interface_energy_J_per_m2": -1.18, "rough_electron_barrier_at_the_opposite_face_eV": 0.38, "k_mesh": [6, 6, 1], "largest_force_eV_per_angstrom": 0.106, "relaxation_settled": true, "thickest_mixed_layer_angstrom": 0.6, "contact_atoms": 20, "contact_atoms_over_3.6_angstrom_from_the_semiconductors": 12, "structure_from_the_learned_potential": {"lattice_angstrom": [[6.478, 0.0, 0.0], [-3.239, 5.61, 0.0], [-1.053, -1.367, 39.419]], "species": ["Pb", "Pb", "Ca", "O", "O", "O", "O", "Ca", "Zn", "Zn", "Zn", "O", "O", "O", "O", "Zn", "Zn", "Zn", "Zn", "O", "O", "O", "O", "Zn", "Zn", "Zn", "Zn", "O", "O", "O", "O", "Zn", "Zn", "Zn", "Zn", "O", "O", "O", "O", "Zn", "Zn", "Zn", "Zn", "O", "O", "O", "O", "Zn", "Zn", "Zn", "Zn", "O", "O", "O", "O", "Zn", "Zn", "Zn", "Zn", "Zn", "Zn", "O", "Zn", "O", "O", "O", "Zn", "Zn", "O", "O", "Zn", "Zn", "O", "O", "Ca", "Ca", "Pb", "Pb", "Pb", "Pb", "Pb", "Ca", "Pb", "Pb", "Pb", "Ca", "Pb", "Pb", "Pb", "Ca"], "cartesian_positions_angstrom": [[-2.046, 4.361, -14.09], [1.508, 2.595, -13.107], [4.853, 0.941, -12.468], [4.863, 2.607, -10.991], [6.3, 0.116, -10.991], [3.414, 0.114, -10.998], [1.618, 2.812, -10.727], [-1.618, 4.684, -10.378], [-0.018, 1.87, -10.114], [3.254, 1.874, -10.126], [1.62, 4.696, -10.135], [-0.005, 1.872, -8.159], [3.244, 1.872, -8.168], [1.619, 4.685, -8.173], [-1.621, 4.679, -8.114], [1.62, 2.811, -7.527], [-0.008, 5.608, -7.506], [-1.621, 2.818, -7.5], [-3.233, 5.607, -7.504], [-0.004, 0.005, -5.534], [4.858, 2.805, -5.532], [0.004, 5.614, -5.536], [1.619, 2.81, -5.557], [1.619, 4.674, -4.903], [3.235, 1.874, -4.904], [-1.62, 4.678, -4.906], [0.003, 1.874, -4.903], [1.619, 4.675, -2.929], [3.239, 1.87, -2.929], [-1.619, 4.675, -2.929], [0.0, 1.87, -2.929], [0.0, 0.0, -2.296], [4.858, 2.805, -2.296], [0.0, 5.61, -2.296], [1.619, 2.805, -2.296], [0.0, 0.0, -0.316], [4.858, 2.805, -0.316], [0.0, 5.61, -0.316], [1.619, 2.805, -0.316], [1.619, 4.675, 0.316], [3.239, 1.87, 0.316], [-1.619, 4.675, 0.316], [0.0, 1.87, 0.316], [1.619, 4.675, 2.296], [3.239, 1.87, 2.296], [-1.619, 4.675, 2.296], [0.0, 1.87, 2.296], [0.0, 0.0, 2.929], [4.858, 2.805, 2.929], [0.0, 5.61, 2.929], [1.619, 2.805, 2.929], [0.001, -0.002, 4.921], [4.866, 2.791, 4.917], [0.009, 5.615, 4.915], [1.625, 2.794, 4.921], [1.62, 4.664, 5.515], [3.245, 1.869, 5.531], [-1.61, 4.666, 5.5], [0.005, 1.866, 5.528], [1.627, 2.79, 8.141], [-1.61, 2.804, 8.139], [3.252, 1.886, 7.53], [3.26, 5.574, 8.047], [1.624, 4.656, 7.514], [-1.593, 4.657, 7.486], [0.005, 1.853, 7.541], [3.245, 0.009, 8.099], [-0.006, 1.771, 10.625], [3.291, 5.529, 10.043], [0.01, 5.604, 10.068], [-1.548, 4.684, 10.751], [1.6, 4.682, 10.659], [-1.536, 2.842, 10.15], [1.564, 2.814, 10.173], [3.278, 1.883, 11.212], [0.312, 2.754, 14.194], [5.198, -0.001, 13.232], [1.736, -0.262, 13.611], [-0.55, 5.121, 16.813], [3.552, 2.089, 14.953], [0.745, 2.15, 17.541], [2.671, 5.009, 16.319], [5.173, -0.08, 19.572], [0.151, 2.866, 20.763], [3.823, 2.714, 18.469], [1.927, 0.151, 20.174], [2.165, 0.436, 23.583], [3.347, 3.063, 21.876], [0.421, 3.334, 23.96], [5.396, 0.435, 22.982]]}, "structure_relaxed_in_r2scan": {"lattice_angstrom": [[6.478, 0.0, 0.0], [-3.239, 5.61, 0.0], [-0.774, -1.602, 39.497]], "species": ["Pb", "Pb", "Ca", "O", "O", "O", "O", "Ca", "Zn", "Zn", "Zn", "O", "O", "O", "O", "Zn", "Zn", "Zn", "Zn", "O", "O", "O", "O", "Zn", "Zn", "Zn", "Zn", "O", "O", "O", "O", "Zn", "Zn", "Zn", "Zn", "O", "O", "O", "O", "Zn", "Zn", "Zn", "Zn", "O", "O", "O", "O", "Zn", "Zn", "Zn", "Zn", "O", "O", "O", "O", "Zn", "Zn", "Zn", "Zn", "Zn", "Zn", "O", "Zn", "O", "O", "O", "Zn", "Zn", "O", "O", "Zn", "Zn", "O", "O", "Ca", "Ca", "Pb", "Pb", "Pb", "Pb", "Pb", "Ca", "Pb", "Pb", "Pb", "Ca", "Pb", "Pb", "Pb", "Ca"], "cartesian_positions_angstrom": [[-1.982, 4.096, -14.177], [1.539, 2.722, -13.14], [4.872, 0.928, -12.444], [4.867, 2.595, -10.966], [6.304, 0.114, -10.962], [3.426, 0.102, -10.991], [1.625, 2.801, -10.7], [-1.614, 4.678, -10.398], [-0.008, 1.869, -10.101], [3.256, 1.862, -10.123], [1.626, 4.684, -10.123], [-0.002, 1.867, -8.134], [3.249, 1.864, -8.15], [1.623, 4.681, -8.151], [-1.616, 4.674, -8.117], [1.627, 2.805, -7.53], [-0.004, 5.602, -7.503], [-1.618, 2.816, -7.501], [-3.226, 5.602, -7.502], [-0.002, 0.001, -5.526], [4.857, 2.803, -5.525], [0.002, 5.611, -5.527], [1.62, 2.806, -5.547], [1.619, 4.672, -4.908], [3.235, 1.872, -4.908], [-1.62, 4.676, -4.91], [0.002, 1.872, -4.909], [1.619, 4.675, -2.929], [3.239, 1.87, -2.929], [-1.619, 4.675, -2.929], [0.0, 1.87, -2.929], [0.0, 0.0, -2.296], [4.858, 2.805, -2.296], [0.0, 5.61, -2.296], [1.619, 2.805, -2.296], [0.0, 0.0, -0.316], [4.858, 2.805, -0.316], [0.0, 5.61, -0.316], [1.619, 2.805, -0.316], [1.619, 4.675, 0.316], [3.239, 1.87, 0.316], [-1.619, 4.675, 0.316], [0.0, 1.87, 0.316], [1.619, 4.675, 2.296], [3.239, 1.87, 2.296], [-1.619, 4.675, 2.296], [0.0, 1.87, 2.296], [0.0, 0.0, 2.929], [4.858, 2.805, 2.929], [0.0, 5.61, 2.929], [1.619, 2.805, 2.929], [-0.018, -0.001, 4.914], [4.84, 2.801, 4.906], [-0.007, 5.621, 4.916], [1.6, 2.804, 4.905], [1.602, 4.666, 5.534], [3.217, 1.885, 5.542], [-1.629, 4.672, 5.508], [-0.017, 1.874, 5.527], [1.563, 2.788, 8.21], [-1.64, 2.808, 8.154], [3.195, 1.908, 7.53], [3.227, 5.6, 8.064], [1.592, 4.648, 7.523], [-1.626, 4.666, 7.486], [-0.031, 1.87, 7.509], [3.219, 0.023, 8.08], [-0.119, 1.779, 10.87], [3.24, 5.568, 10.042], [-0.014, 5.642, 10.05], [-1.587, 4.712, 10.665], [1.566, 4.702, 10.637], [-1.594, 2.862, 10.131], [1.442, 2.817, 10.222], [3.216, 1.92, 11.199], [0.44, 2.96, 14.085], [5.35, 0.205, 13.19], [1.89, -0.07, 13.535], [-0.54, 5.191, 16.766], [3.648, 2.056, 15.058], [0.947, 2.381, 17.391], [2.745, 5.18, 16.327], [5.163, -0.296, 19.582], [0.206, 2.938, 20.888], [3.864, 2.628, 18.645], [1.878, 0.123, 20.046], [2.236, 0.297, 23.58], [3.347, 2.922, 21.771], [0.64, 3.194, 24.043], [5.506, 0.347, 23.034]]}}], "notes_on_the_results": {"notes": ["at electron barriers under 0.37 eV the Fermi level is inside r²SCAN's own conduction band, whose electrons may hold the barrier up", "a negative interface energy may mean that the two crystals gain by reacting, or may come from where a free chemical potential was put in its range. The barrier is that of the arrangements found, and another search could give a different one", "the search could add or remove atoms at the chemical potentials given, as if from a reservoir, and the interface energy includes what that gained; had the two crystals been their only source, with pure elements left over, the same cells would give 0.01 J/m², or less if those elements reacted in turn", "in cell 1 the thin contact has sheared, changed its structure or lost its order, as most atoms in its middle have left its crystal's sites, and the interface energy includes what that gained"]}, "run_times": ["structure search with the learned potential PET-MAD (90 atoms): 374 s on 16 vCPUs (Intel Xeon).", "r²SCAN relaxation in our DFT code (90 atoms): 114 s on 16 vCPUs (Intel Xeon).", "r²SCAN single point in our DFT code (90 atoms): 330 s on 16 vCPUs (AMD EPYC)."]}